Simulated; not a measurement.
{"subject": "BP with Se on 3.12% of the P sites (1.3×10²¹ cm⁻³)", "series": ["Dopants on 3.12% of the P sites of BP (1.3×10²¹ cm⁻³)", "Se on P in BP"], "host": {"name": "BP", "space_group": "F-43m", "conventional_vectors_ang": {"a": [4.536, 0.0, 0.0], "b": [0.0, 4.536, 0.0], "c": [0.0, 0.0, 4.536]}, "about": "Its lattice was relaxed beforehand in our DFT code, with r²SCAN.", "conduction_edge_at": "0.82 of the way from Γ to X", "valence_edge_at": "Γ"}, "cell": {"about": "One neutral dopant in a periodic cell with the undoped lattice, so the dopants form an ordered array, all of them substitutional, with no pairs, clusters or compensating defects. It doesn't show whether so much can be dissolved, or how much of it would be active in a real sample. In particular, one neutral dopant can't form a negative DX centre by taking another's electron.", "formula": "B32P31Se", "nearest_dopants_apart_ang": 9.1, "vectors_ang": [[9.072, 0.0, 0.0], [0.0, 9.072, 0.0], [0.0, 0.0, 9.072]]}, "structure": {"method": "r²SCAN in VASP 6.6.1 (our patched build), on a k-mesh of 3×3×3, through Γ, with our own optimiser. PBEsol first relaxed 6 starts with no symmetry in a cell of 64 atoms: the dopant on its site, with its neighbours moved out or in, with a bond broken in either of two ways, and shaken. r²SCAN then relaxed the lowest few there, each with the symmetry that it nearly had, and the best once more with no symmetry and a bond stretched. A form with less symmetry is taken only if it's lower by about 0.03 eV. In r²SCAN, a dopant whose valence differs from the replaced atom's began with a moment, and unless one is given lost it, or was lower without it. A hybrid's own relaxation, which wasn't run, might trap a carrier that this leaves free.", "site": "P site, beside 4 B", "point_group": "-43m", "keeps_the_site's_symmetry": true, "dopant's_move_ang": 0.0, "bonds_ang": ["B 2.076", "B 2.076", "B 2.076", "B 2.076"], "the_replaced_atom's_bonds_ang": ["B 1.964", "B 1.964", "B 1.964", "B 1.964"], "atoms_near_the_dopant_ang": ["Se 0.000 0.000 0.000", "B 1.199 -1.199 1.199", "B 1.199 1.199 -1.199", "B -1.199 -1.199 -1.199", "B -1.199 1.199 1.199", "P 0.005 2.283 2.283", "P -0.005 2.283 -2.283", "P -0.005 -2.283 2.283", "P 0.005 -2.283 -2.283", "P 2.283 0.005 2.283", "P 2.283 -0.005 -2.283", "P 2.283 2.283 0.005", "P 2.283 -2.283 -0.005", "P -2.283 -0.005 2.283", "P -2.283 0.005 -2.283", "P -2.283 2.283 -0.005", "P -2.283 -2.283 0.005", "B 1.133 -1.133 -3.405", "B 1.133 1.133 3.405", "B 1.133 3.405 1.133", "B 1.133 -3.405 -1.133", "B 3.405 -1.133 -1.133", "B 3.405 1.133 1.133", "B -3.405 -1.133 1.133", "B -3.405 1.133 -1.133", "B -1.133 -1.133 3.405", "B -1.133 1.133 -3.405", "B -1.133 3.405 -1.133", "B -1.133 -3.405 1.133"]}, "lattice_strain": {"method": "r²SCAN in VASP 6.6.1 (our patched build): the doped cell's stress, less the undoped cell's and corrected for the plane waves' cutoff and the forces left on its atoms, over the host's stiffness. This is the strain that would free the cell, to first order, averaged over the dopant's orientations. It includes the free carriers' own effect. The bands below are at the undoped lattice, and the gap's further change is the undoped host's under this strain, in r²SCAN.", "known_error": "Against measured lattices, for 17 dopants in Si, Ge, diamond, GaAs, GaSb and two oxides, the median error in the strain over the dopants' density was 0.25 Å³, or 9%, with every sign right, which passed our check. In those oxides, Nb's in SrTiO₃ was 1% too large, and Sn's in In₂O₃ 37% too small. It has no layered host.", "mean_linear_strain_percent": 0.182, "linear_strain_over_the_dopants'_density_ang3": 1.36, "gap's_further_change_eV": 0.008}, "bands": {"method": "Each method is a self-consistent run in VASP 6.6.1 (our patched build) on the structure above, with a Gaussian smearing of 0.08 eV and no spin–orbit coupling. Our own script unfolds its orbitals by projecting them on the host's Bloch states. A doped cell's band edge is where most of the weight of the host's edge state has gone, so the dopant's own states may lie in the gap beyond it. Where the dopant splits degenerate states, an edge or valley is the mean of those that fold onto one k-point of the cell. Changes are from the same cell with no dopant, and an edge's own shift is against the mean potential at the cores of the host's atoms beyond the dopant's neighbours. A share on an atom is that of the weight within all the atoms' spheres. Carriers count as free where over half of their orbital (or 35%, if that gives a whole number of them) lies on the host's few states nearest the edge, or nearly all on its nearest dozen, and the edge itself holds some. Two filled orbitals that share one such state evenly count as one. The plane waves reach 330 eV, with the PAW files B_GW, P_GW and Se_GW. The undoped host's Fermi surface for that many carriers comes from fine k-meshes of its primitive cell, in the same method, at 0 K, and gives the rigid bands' values. The unfolded band's shift and slope at 4 pairs of k-points then give the values with the dopant, and those with the same carriers in a uniform background in its place. Those points lie away from the array's Bragg planes, on HSE06's surface for the nearest of 0.5, 1, 2 or 3 carriers in the cell. An ordered array also slows an orbital just by mixing in the host's states that it folds nearby, as a random alloy wouldn't. So the slope is divided by that which the same mixture of up to 14 of the nearest would have in the rigid bands. The Fermi level and the edges keep the array's repulsion between those states, except among nearly level ones, whose mean is taken. The optical mass is ne²/ε₀ωp², with ωp unscreened, so a measured plasma edge lies lower by about √ε∞. It has no enhancement by phonons. None of these functionals has the carriers' dynamical screening, which narrows a real doped crystal's gap, and only the hybrid has part of their exchange. The array folds host states near the conduction edge onto each other, and the dopant's self-consistent potential mixes them. The scattering potential is the root-mean-square matrix element between those that first become nearly level, about 0.04 eV from the edge and 0.69 Å⁻¹ apart, times the cell's volume. Where a second band is nearly level at the same wavevector, the mean includes the element with it too, which may be zero by symmetry. In the Born approximation the rate of scattering between them goes as its square. It isn't a mobility, and says nothing of scattering between other states. It's left out where the dopant mixes them strongly with further levels.", "known_error": "The masses missed our check against measured plasma energies: for 10 pairs of host and dopant, HSE06's median error was 32%, and the meta-GGAs' 19 to 34%. In HSE06, Mo in In₂O₃ got no mass, and counts as a miss. P in Ge was within 1%, Sn in In₂O₃ about 10% too light, C in GaAs 45% too heavy, and Nb in SrTiO₃ 65% too light. Two labs' masses for Al in ZnO themselves differ by a factor of 1.8. The rise of the absorption edge, or of the Fermi level over the valence edge, missed our check: for 10 donors in oxides and GaN, HSE06's was always above the measured one, by a median of 0.24 eV, or 82%, and the meta-GGAs' by 0.23 to 0.29 eV. It had the right order in 39 of the 41 pairs of one lab's samples that differ by over 0.05 eV. The gap's narrowing by carriers missed our check: for Si in β-Ga₂O₃ and Zn in GaAs, HSE06 gave only about 12% of that inferred from measurements, and the meta-GGAs about 5%. In our tests on F in ZnO and Al in Si, a cutoff of 620 eV with finer grids moved the meta-GGAs' change of gap, Fermi level and mass by at most 1%. For Al in 54 atoms of Si, a finer k-mesh moved HSE06's by 3%, 1% and under 1%. The array's shape matters. For 147 dopants in two shapes of cell, scaled to one concentration, r²SCAN's change of gap differed by a median of 0.012 eV (28% of it), and for one in ten by over 0.04 eV, or more than its own size. Between two shapes of cell, for 120 donors and acceptors in r²SCAN, the dopant's effect on the Fermi level differed by a median of 0.006 eV (2% of its depth), and for one in ten by over 0.04 eV (9%). Its effect on the mass differed by under 4% of the mass for nine in ten.", "HSE06, a screened hybrid": {"k_mesh": "2×2×2, shifted off Γ", "spin": "It was run without spin.", "outcome": "Each dopant gives 1 free electron to the host's conduction band, or 1.3×10²¹ cm⁻³.", "undoped_gap_eV": 1.961, "gap_change_eV": -0.039, "conduction_edge": {"shift_eV": -0.105, "weight_kept_percent": 98, "on_the_dopant_percent": 3.5}, "valence_edge": {"shift_eV": -0.067, "weight_kept_percent": 99, "on_the_dopant_percent": 1.4}, "free_electrons": {"with_the_dopant": {"fermi_level_above_the_conduction_edge_eV": 0.291, "fermi_level_above_the_valence_edge_eV": 2.214, "optical_mass_in_electron_masses": 0.426, "unscreened_plasma_energy_eV": 2.08}, "undoped_in_a_uniform_background": {"gap_change_eV": -0.033, "fermi_level_above_the_conduction_edge_eV": 0.312, "optical_mass_in_electron_masses": 0.406, "unscreened_plasma_energy_eV": 2.13}, "undoped_with_rigid_bands": {"fermi_level_above_the_conduction_edge_eV": 0.31, "optical_mass_in_electron_masses": 0.409, "unscreened_plasma_energy_eV": 2.13, "states_at_the_fermi_level_per_eV_cm3": 6.9e+21}}, "band_at_the_fermi_surface": {"slope_over_the_undoped_band's": 0.96, "at_each_pair_of_k_points": [0.92, 0.95, 0.97, 0.98], "with_only_the_seven_nearest_put_down_to_the_array": 0.96, "with_the_array's_own_slowing": 0.9, "weight_kept_percent": 85, "on_the_dopant_percent": 4.9, "mostly_in_its_shell": "s", "on_the_replaced_atom_when_undoped_percent": 1.9}, "scattering_potential_for_electrons_eV_ang3": 9.0}, "r²SCAN, a meta-GGA": {"k_mesh": "6×6×6, shifted off Γ", "spin": "It was run without spin.", "outcome": "Each dopant gives 1 free electron to the host's conduction band, or 1.3×10²¹ cm⁻³.", "undoped_gap_eV": 1.411, "gap_change_eV": -0.015, "conduction_edge": {"shift_eV": -0.088, "weight_kept_percent": 98, "on_the_dopant_percent": 3.5}, "valence_edge": {"shift_eV": -0.072, "weight_kept_percent": 99, "on_the_dopant_percent": 1.4}, "free_electrons": {"with_the_dopant": {"fermi_level_above_the_conduction_edge_eV": 0.289, "fermi_level_above_the_valence_edge_eV": 1.684, "optical_mass_in_electron_masses": 0.431, "unscreened_plasma_energy_eV": 2.07}, "undoped_in_a_uniform_background": {"gap_change_eV": -0.01, "fermi_level_above_the_conduction_edge_eV": 0.305, "optical_mass_in_electron_masses": 0.412, "unscreened_plasma_energy_eV": 2.12}, "undoped_with_rigid_bands": {"fermi_level_above_the_conduction_edge_eV": 0.304, "optical_mass_in_electron_masses": 0.412, "unscreened_plasma_energy_eV": 2.12, "states_at_the_fermi_level_per_eV_cm3": 6.9e+21}, "rigid_bands'_change_with_spin_orbit_coupling": {"fermi_level's_depth_eV": 0.0, "optical_mass_percent": 0}}, "band_at_the_fermi_surface": {"slope_over_the_undoped_band's": 0.96, "at_each_pair_of_k_points": [0.93, 0.94, 0.96, 0.98], "with_only_the_seven_nearest_put_down_to_the_array": 0.96, "with_the_array's_own_slowing": 0.91, "weight_kept_percent": 88, "on_the_dopant_percent": 4.7, "mostly_in_its_shell": "s", "on_the_replaced_atom_when_undoped_percent": 1.9}, "scattering_potential_for_electrons_eV_ang3": 6.0}, "TASK, a meta-GGA made for band gaps": {"k_mesh": "6×6×6, shifted off Γ", "spin": "It was run without spin.", "outcome": "Each dopant gives 1 free electron to the host's conduction band, or 1.3×10²¹ cm⁻³.", "undoped_gap_eV": 1.479, "gap_change_eV": -0.013, "conduction_edge": {"shift_eV": -0.091, "weight_kept_percent": 99, "on_the_dopant_percent": 3.2}, "valence_edge": {"shift_eV": -0.079, "weight_kept_percent": 99, "on_the_dopant_percent": 1.5}, "free_electrons": {"with_the_dopant": {"fermi_level_above_the_conduction_edge_eV": 0.305, "fermi_level_above_the_valence_edge_eV": 1.771, "optical_mass_in_electron_masses": 0.399, "unscreened_plasma_energy_eV": 2.15}, "undoped_in_a_uniform_background": {"gap_change_eV": -0.019, "fermi_level_above_the_conduction_edge_eV": 0.318, "optical_mass_in_electron_masses": 0.385, "unscreened_plasma_energy_eV": 2.19}, "undoped_with_rigid_bands": {"fermi_level_above_the_conduction_edge_eV": 0.318, "optical_mass_in_electron_masses": 0.385, "unscreened_plasma_energy_eV": 2.19, "states_at_the_fermi_level_per_eV_cm3": 6.4e+21}}, "band_at_the_fermi_surface": {"slope_over_the_undoped_band's": 0.96, "at_each_pair_of_k_points": [0.94, 0.95, 0.97, 0.98], "with_only_the_seven_nearest_put_down_to_the_array": 0.97, "with_the_array's_own_slowing": 0.93, "weight_kept_percent": 91, "on_the_dopant_percent": 4.2, "mostly_in_its_shell": "s", "on_the_replaced_atom_when_undoped_percent": 1.9}, "scattering_potential_for_electrons_eV_ang3": 7.0}, "LAK, a meta-GGA made for gaps and bonding": {"k_mesh": "6×6×6, shifted off Γ", "spin": "It was run without spin.", "outcome": "Each dopant gives 1 free electron to the host's conduction band, or 1.3×10²¹ cm⁻³.", "undoped_gap_eV": 1.767, "gap_change_eV": -0.021, "conduction_edge": {"shift_eV": -0.094, "weight_kept_percent": 98, "on_the_dopant_percent": 3.7}, "valence_edge": {"shift_eV": -0.073, "weight_kept_percent": 99, "on_the_dopant_percent": 1.4}, "free_electrons": {"with_the_dopant": {"fermi_level_above_the_conduction_edge_eV": 0.281, "fermi_level_above_the_valence_edge_eV": 2.027, "optical_mass_in_electron_masses": 0.435, "unscreened_plasma_energy_eV": 2.06}, "undoped_in_a_uniform_background": {"gap_change_eV": -0.011, "fermi_level_above_the_conduction_edge_eV": 0.297, "optical_mass_in_electron_masses": 0.414, "unscreened_plasma_energy_eV": 2.11}, "undoped_with_rigid_bands": {"fermi_level_above_the_conduction_edge_eV": 0.296, "optical_mass_in_electron_masses": 0.415, "unscreened_plasma_energy_eV": 2.11, "states_at_the_fermi_level_per_eV_cm3": 6.9e+21}}, "band_at_the_fermi_surface": {"slope_over_the_undoped_band's": 0.95, "at_each_pair_of_k_points": [0.92, 0.94, 0.96, 0.98], "with_only_the_seven_nearest_put_down_to_the_array": 0.96, "with_the_array's_own_slowing": 0.91, "weight_kept_percent": 88, "on_the_dopant_percent": 4.9, "mostly_in_its_shell": "s", "on_the_replaced_atom_when_undoped_percent": 2.0}, "scattering_potential_for_electrons_eV_ang3": 3.0}, "agreement": "The methods agree on the number of free carriers. At the undoped lattice the gap narrows in HSE06, r²SCAN, TASK and LAK. Against the rigid bands', the optical mass changes by no more than 8% in HSE06, r²SCAN, TASK and LAK."}, "run_times": ["PBEsol relaxation of a doped cell in VASP, 6 runs (64 atoms): 90 to 271 s each on 8 vCPUs (AMD EPYC, Intel Xeon).", "r²SCAN relaxation of a doped cell in VASP (64 atoms): 210 s on 16 vCPUs (AMD EPYC).", "r²SCAN relaxation of a doped cell in VASP (64 atoms): 572 s on 32 vCPUs (AMD EPYC).", "r²SCAN bands of the doped cell in VASP (64 atoms): 418 s on 16 vCPUs (AMD EPYC).", "r²SCAN stress of the doped cell in VASP (64 atoms): 344 s on 8 vCPUs (AMD EPYC).", "r²SCAN stress of the undoped cell in VASP (64 atoms): 683 s on 8 vCPUs (AMD EPYC).", "r²SCAN bands of the undoped cell in VASP (64 atoms): 313 s on 16 vCPUs (Intel Xeon).", "r²SCAN bands of the undoped cell with carriers in a uniform background in VASP (64 atoms): 262 s on 16 vCPUs (Intel Xeon).", "TASK bands of the doped cell in VASP (64 atoms): 458 s on 16 vCPUs (Intel Xeon).", "TASK bands of the undoped cell in VASP (64 atoms): 339 s on 16 vCPUs (AMD EPYC).", "TASK bands of the undoped cell with carriers in a uniform background in VASP (64 atoms): 187 s on 16 vCPUs (AMD EPYC).", "LAK bands of the doped cell in VASP (64 atoms): 255 s on 16 vCPUs (AMD EPYC).", "LAK bands of the undoped cell in VASP (64 atoms): 266 s on 16 vCPUs (Intel Xeon).", "LAK bands of the undoped cell with carriers in a uniform background in VASP (64 atoms): 209 s on 16 vCPUs (AMD EPYC).", "HSE06 bands of the doped cell in VASP (64 atoms): 624 s on 32 vCPUs (AMD EPYC).", "HSE06 bands of the undoped cell in VASP (64 atoms): 605 s on 32 vCPUs (Intel Xeon).", "HSE06 bands of the undoped cell with carriers in a uniform background in VASP (64 atoms): 784 s on 32 vCPUs (AMD EPYC)."]}